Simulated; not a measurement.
{"material": "ZrH on β-Ga₂O₃(001)", "family": "contacts to zinc oxide and gallium oxide", "design": {"semiconductor": "beta-Ga2O3", "face": "(001)", "contact": "ZrH"}, "name": "ZrH on β-Ga₂O₃(001)", "semiconductor": "beta-Ga2O3", "semiconductor_face": "(001)", "contact": "ZrH", "contact_structure": "relaxed from COD 1540981", "contact_space_group": "P4_2/mmc", "spin": "none, so any magnetic order is left out", "terminating_element": null, "segregated_element": null, "method": "Periodic cells of alternating semiconductor and contact, each with two interfaces and its own orientation of the contact, which takes the strain. The learned potential PET-MAD chose each cell's endings and arrangement. The DFT code then relaxed all but the semiconductor's middle in r²SCAN (PAW, 480 eV). A barrier joins r²SCAN's Fermi level to the bulk's HSE06 band edges through the electrostatic potential in that middle. It and the interface energy are means of the cell's two interfaces. The interface energy is against the bulk semiconductor and the strained contact, whose strain energy is the learned potential's, at the chemical potentials given, which are in the middle of any range that is left free, and against the pure element for any added atoms. That with no reservoir has each cell at the potentials that favour it least, of those that the two crystals allow. A relaxation has settled once its forces are under 0.12 eV/Å and the next step promises under 0.03 eV, or once they are under 0.35 eV/Å and two steps have gained under 0.03 eV.", "check_against_measurements": {"summary": "This method failed its comparison with measurements on such contacts. Against published electron barriers of 28 contacts on ZnO and β-Ga₂O₃, it was 0.57 eV off (root mean square), and 0.28 eV too low on average. The difference between two contacts was 0.75 eV off, which is worse than the 0.25 eV of predicting none, as it makes barriers vary with the metal far more than measured ones do. Compounds and interface energies are unchecked. That comparison came before the search was made to favour stoichiometric faces, and a rerun of most of its cases was still worse than predicting none. The calculated gaps of ZnO and β-Ga₂O₃ are only 2.50 and 4.19 eV, against a measured 3.35 (as quoted in Allen's thesis, University of Canterbury, 2008) and 4.88 (as quoted by Mock et al., Physical Review B 96, 245205, 2017), so hole barriers are probably too low. So these values are this method's, and aren't known to be a real contact's.", "properties": {}}, "notes": ["every interface is clean and at 0 K; the search lets the outer 3 to 4 Å of each crystal mix, which for a reactive metal can take up most or all of the contact, as that may be only 11 Å thick", "the search is short and can miss the lowest arrangement, and the barriers have no image lowering or band bending", "the k-mesh is shifted to leave out the zone's centre, so states at a band's very edge aren't sampled; a negative barrier means that the Fermi level lies in the band, and its size is rough", "in choosing the cells, any more or less O than a stoichiometric face has was priced at whichever end of the semiconductor's range of chemical potentials favours it least"], "caution": "Some of these results are doubtful; see the notes after them.", "electron_barrier_eV": -0.16, "hole_barrier_eV": 4.34, "hse06_band_gap_eV": 4.19, "interface_energy_J_per_m2": -3.54, "interface_energy_with_no_reservoir_J_per_m2": -1.09, "values_are": "means over the cells", "cells_without_a_result": 0, "barrier_standard_error_eV": 0.16, "barrier_standard_error_is": "from the 0.27 eV by which such a contact's cells usually scatter", "chemical_potentials_against_the_elements_eV": {"Ga": -2.61, "O": -1.74, "Zr": -0.49, "H": -0.49}, "cells": [{"contact_face": "(101)", "contact_strains_percent": [3.7, -6.9], "area_angstrom2": 55.9, "formula": "H28Ga48O82Zr30", "electron_barrier_eV": -0.33, "hole_barrier_eV": 4.52, "interface_energy_J_per_m2": -3.94, "rough_electron_barriers_at_the_semiconductors_upper_and_lower_faces_from_the_field_in_its_middle_eV": [-0.23, -0.44], "k_mesh": [4, 4, 1], "largest_force_eV_per_angstrom": 0.239, "relaxation_settled": true, "thickest_mixed_layer_angstrom": 0.7, "contact_atoms": 58, "contact_atoms_over_3.6_angstrom_from_the_semiconductors": 27, "structure_from_the_learned_potential": {"lattice_angstrom": [[-1.519, 6.128, 0.0], [-9.115, 0.0, 0.0], [-2.414, 2.303, 37.16]], "species": ["H", "H", "H", "H", "H", "H", "H", "H", "O", "O", "Zr", "Zr", "Zr", "Zr", "Zr", "Zr", "O", "O", "O", "O", "O", "O", "O", "Ga", "O", "Ga", "Ga", "O", "Ga", "Ga", "Ga", "O", "O", "O", "O", "O", "O", "Ga", "Ga", "Ga", "O", "O", "O", "Ga", "Ga", "Ga", "O", "O", "O", "O", "O", "O", "Ga", "Ga", "Ga", "O", "O", "O", "Ga", "Ga", "Ga", "O", "O", "O", "O", "O", "O", "Ga", "Ga", "Ga", "O", "O", "O", "Ga", "Ga", "Ga", "O", "O", "O", "O", "O", "O", "Ga", "Ga", "Ga", "O", "O", "O", "Ga", "Ga", "Ga", "O", "O", "O", "O", "O", "O", "Ga", "Ga", "Ga", "O", "O", "O", "Ga", "Ga", "Ga", "O", "O", "O", "O", "O", "O", "Ga", "Ga", "Ga", "O", "O", "O", "Ga", "Ga", "Ga", "O", "O", "O", "O", "O", "O", "Ga", "Ga", "Ga", "O", "O", "O", "Ga", "Ga", "Ga", "O", "O", "O", "O", "O", "O", "O", "Zr", "Zr", "Zr", "O", "Zr", "Zr", "Zr", "H", "H", "H", "H", "H", "H", "H", "H", "Zr", "Zr", "Zr", "Zr", "Zr", "Zr", "H", "H", "H", "H", "H", "H", "Zr", "Zr", "Zr", "Zr", "Zr", "Zr", "H", "H", "H", "H", "H", "H", "Zr", "Zr", "Zr", "Zr", "Zr", "Zr"], "cartesian_positions_angstrom": [[-8.755, 3.434, -15.115], [-5.53, 2.445, -14.933], [-2.931, 4.486, -14.979], [-8.065, 0.39, -14.931], [-6.174, 5.506, -14.88], [-2.131, 1.368, -14.913], [-9.415, 1.685, -13.725], [-4.318, 5.945, -13.586], [-3.674, 2.546, -13.401], [-6.067, 0.675, -13.298], [-8.778, 3.482, -13.128], [-2.939, 4.559, -12.952], [-5.712, 2.662, -12.871], [-8.111, 0.455, -12.796], [-2.01, 1.486, -12.798], [-6.095, 5.524, -12.716], [-1.425, 3.461, -11.859], [-7.272, 3.952, -11.758], [-4.614, 4.134, -11.678], [-0.983, 0.132, -11.438], [-7.502, 0.066, -10.804], [-4.504, 0.108, -10.687], [-2.961, 2.224, -10.097], [-4.45, 3.331, -10.034], [-5.965, 2.282, -10.072], [-7.476, 3.328, -10.021], [-1.414, 3.25, -10.022], [-8.984, 2.298, -9.908], [-9.037, 0.376, -9.69], [-6.064, 0.381, -9.594], [-3.168, 0.441, -9.388], [-1.538, 4.69, -8.918], [-4.493, 4.694, -8.824], [-7.557, 4.68, -8.802], [-1.51, 0.626, -8.305], [-7.573, 0.596, -8.181], [-4.572, 0.62, -8.082], [-3.022, 4.851, -7.43], [-9.102, 4.874, -7.404], [-6.092, 4.858, -7.35], [-3.027, 2.907, -7.276], [-6.084, 2.932, -7.232], [-9.118, 2.937, -7.211], [-1.507, 1.924, -6.848], [-7.603, 1.926, -6.833], [-4.562, 1.987, -6.781], [-1.526, 5.211, -6.304], [-7.604, 5.222, -6.262], [-4.537, 5.193, -6.288], [-7.596, 1.491, -5.074], [-4.556, 1.49, -5.055], [-1.523, 1.479, -5.092], [-1.519, 4.751, -4.484], [-7.596, 4.751, -4.484], [-4.557, 4.751, -4.484], [-9.115, 3.757, -4.196], [-6.076, 3.757, -4.196], [-3.038, 3.757, -4.196], [-9.115, 1.848, -3.866], [-6.076, 1.848, -3.866], [-3.038, 1.848, -3.866], [-1.519, 6.085, -3.178], [-7.596, 6.085, -3.178], [-4.557, 6.085, -3.178], [-7.596, 2.013, -2.462], [-4.557, 2.013, -2.462], [-1.519, 2.013, -2.462], [-7.596, 0.123, -1.775], [-4.557, 0.123, -1.775], [-1.519, 0.123, -1.775], [-9.115, 4.341, -1.445], [-6.076, 4.341, -1.445], [-3.038, 4.341, -1.445], [-7.596, 3.348, -1.156], [-4.557, 3.348, -1.156], [-1.519, 3.348, -1.156], [-9.115, 0.476, -0.616], [-6.076, 0.476, -0.616], [-3.038, 0.476, -0.616], [-7.596, 2.88, 0.616], [-4.557, 2.88, 0.616], [-1.519, 2.88, 0.616], [-9.115, 0.008, 1.156], [-6.076, 0.008, 1.156], [-3.038, 0.008, 1.156], [-9.115, 5.143, 1.445], [-6.076, 5.143, 1.445], [-3.038, 5.143, 1.445], [-9.115, 3.233, 1.775], [-6.076, 3.233, 1.775], [-3.038, 3.233, 1.775], [-9.115, 1.343, 2.462], [-6.076, 1.343, 2.462], [-3.038, 1.343, 2.462], [-7.596, 3.399, 3.178], [-4.557, 3.399, 3.178], [-1.519, 3.399, 3.178], [-7.596, 1.509, 3.866], [-4.557, 1.509, 3.866], [-1.519, 1.509, 3.866], [-9.115, 5.727, 4.196], [-6.076, 5.727, 4.196], [-3.038, 5.727, 4.196], [-7.596, 4.734, 4.484], [-4.557, 4.734, 4.484], [-1.519, 4.734, 4.484], [-9.114, 1.881, 5.055], [-6.079, 1.886, 5.081], [-3.037, 1.881, 5.049], [-7.584, 4.304, 6.324], [-4.586, 4.298, 6.311], [-1.504, 4.289, 6.275], [-3.029, 1.364, 6.77], [-9.122, 1.378, 6.779], [-6.081, 1.424, 6.828], [-1.517, 0.396, 7.174], [-4.564, 0.456, 7.227], [-7.593, 0.447, 7.231], [-3.025, 4.623, 7.372], [-9.125, 4.656, 7.405], [-6.082, 4.674, 7.474], [-3.008, 2.747, 8.055], [-9.15, 2.726, 8.11], [-6.102, 2.702, 8.295], [-1.487, 4.81, 8.843], [-4.671, 4.753, 8.929], [-7.578, 4.771, 8.951], [-4.412, 2.846, 9.367], [-7.728, 2.87, 9.435], [-1.487, 2.914, 9.538], [-1.651, 1.0, 9.882], [-4.612, 1.032, 9.969], [-7.651, 1.025, 10.034], [-1.631, 6.152, 10.097], [-7.65, 6.126, 10.212], [-4.639, 6.081, 10.257], [-3.004, 3.402, 10.563], [-9.1, 3.176, 10.747], [-4.459, 5.18, 11.91], [-6.539, 2.67, 11.956], [-0.17, 0.088, 11.977], [-7.568, 5.671, 12.016], [-3.577, 1.58, 12.356], [-8.444, 2.079, 12.529], [-3.091, 3.552, 12.595], [-6.148, 4.42, 13.184], [-1.235, 2.673, 13.253], [-5.405, 1.295, 13.263], [-9.426, 5.037, 13.301], [-2.083, 0.535, 13.295], [-7.415, 0.839, 13.812], [-4.665, 3.199, 13.82], [-7.98, 3.72, 13.854], [-2.336, 5.033, 13.89], [-2.981, 1.533, 14.847], [-9.749, 4.224, 15.151], [-2.815, 3.545, 15.148], [-5.319, 1.406, 15.265], [-2.173, 5.292, 15.929], [-7.242, 1.172, 15.894], [-4.669, 3.222, 15.942], [-3.905, 0.116, 15.911], [-1.32, 2.309, 15.763], [-7.887, 4.256, 15.929], [-4.028, 4.989, 16.661], [-9.126, 0.955, 16.581], [-6.555, 2.922, 16.668], [-3.967, 0.285, 17.959], [-1.42, 2.36, 17.835], [-7.983, 4.39, 17.969], [-9.882, 4.12, 18.651], [-7.372, 6.171, 18.684], [-3.293, 2.066, 18.644], [-4.098, 5.125, 18.683], [-9.142, 1.071, 18.645], [-6.608, 3.103, 18.707], [-2.662, 3.855, 19.346], [-9.268, 5.899, 19.411], [-5.185, 1.82, 19.398], [-4.144, 5.264, 20.722], [-0.042, 1.205, 20.711], [-6.669, 3.218, 20.765], [-8.58, 2.946, 21.544], [-6.03, 4.982, 21.517], [-1.971, 0.944, 21.426], [-2.7, 3.951, 21.351], [-9.219, 6.051, 21.468], [-5.2, 1.928, 21.415]]}, "structure_relaxed_in_r2scan": {"lattice_angstrom": [[-1.519, 6.128, 0.0], [-9.115, 0.0, 0.0], [-2.249, 2.699, 37.1]], "species": ["H", "H", "H", "H", "H", "H", "H", "H", "O", "O", "Zr", "Zr", "Zr", "Zr", "Zr", "Zr", "O", "O", "O", "O", "O", "O", "O", "Ga", "O", "Ga", "Ga", "O", "Ga", "Ga", "Ga", "O", "O", "O", "O", "O", "O", "Ga", "Ga", "Ga", "O", "O", "O", "Ga", "Ga", "Ga", "O", "O", "O", "O", "O", "O", "Ga", "Ga", "Ga", "O", "O", "O", "Ga", "Ga", "Ga", "O", "O", "O", "O", "O", "O", "Ga", "Ga", "Ga", "O", "O", "O", "Ga", "Ga", "Ga", "O", "O", "O", "O", "O", "O", "Ga", "Ga", "Ga", "O", "O", "O", "Ga", "Ga", "Ga", "O", "O", "O", "O", "O", "O", "Ga", "Ga", "Ga", "O", "O", "O", "Ga", "Ga", "Ga", "O", "O", "O", "O", "O", "O", "Ga", "Ga", "Ga", "O", "O", "O", "Ga", "Ga", "Ga", "O", "O", "O", "O", "O", "O", "Ga", "Ga", "Ga", "O", "O", "O", "Ga", "Ga", "Ga", "O", "O", "O", "O", "O", "O", "O", "Zr", "Zr", "Zr", "O", "Zr", "Zr", "Zr", "H", "H", "H", "H", "H", "H", "H", "H", "Zr", "Zr", "Zr", "Zr", "Zr", "Zr", "H", "H", "H", "H", "H", "H", "Zr", "Zr", "Zr", "Zr", "Zr", "Zr", "H", "H", "H", "H", "H", "H", "Zr", "Zr", "Zr", "Zr", "Zr", "Zr"], "cartesian_positions_angstrom": [[-8.794, 3.311, -15.121], [-5.575, 2.375, -14.92], [-2.941, 4.41, -15.013], [-8.09, 0.233, -14.917], [-6.206, 5.395, -14.864], [-2.156, 1.276, -14.941], [-9.327, 1.717, -13.807], [-4.279, 5.905, -13.661], [-3.665, 2.499, -13.404], [-6.066, 0.663, -13.267], [-8.772, 3.54, -13.157], [-2.906, 4.578, -13.001], [-5.714, 2.684, -12.897], [-8.12, 0.505, -12.797], [-1.939, 1.506, -12.919], [-6.042, 5.546, -12.754], [-1.446, 3.438, -11.869], [-7.28, 4.013, -11.759], [-4.581, 4.145, -11.693], [-0.882, 0.121, -11.559], [-7.486, 0.077, -10.796], [-4.496, 0.144, -10.683], [-2.976, 2.265, -10.0], [-4.465, 3.355, -10.041], [-5.98, 2.309, -10.071], [-7.496, 3.35, -10.047], [-1.421, 3.253, -10.037], [-8.993, 2.296, -9.894], [-9.03, 0.372, -9.723], [-6.055, 0.398, -9.61], [-3.175, 0.458, -9.386], [-1.529, 4.697, -8.909], [-4.518, 4.698, -8.795], [-7.558, 4.684, -8.787], [-1.517, 0.624, -8.277], [-7.563, 0.602, -8.167], [-4.574, 0.628, -8.066], [-3.022, 4.872, -7.431], [-9.098, 4.886, -7.412], [-6.09, 4.864, -7.358], [-3.024, 2.936, -7.188], [-6.084, 2.94, -7.17], [-9.117, 2.95, -7.157], [-1.506, 1.926, -6.844], [-7.604, 1.927, -6.836], [-4.557, 1.988, -6.778], [-1.52, 5.221, -6.284], [-7.601, 5.229, -6.244], [-4.54, 5.212, -6.264], [-7.595, 1.507, -5.048], [-4.557, 1.504, -5.026], [-1.521, 1.5, -5.055], [-1.519, 4.751, -4.484], [-7.596, 4.751, -4.484], [-4.557, 4.751, -4.484], [-9.115, 3.757, -4.196], [-6.076, 3.757, -4.196], [-3.038, 3.757, -4.196], [-9.115, 1.848, -3.866], [-6.076, 1.848, -3.866], [-3.038, 1.848, -3.866], [-1.519, 6.085, -3.178], [-7.596, 6.085, -3.178], [-4.557, 6.085, -3.178], [-7.596, 2.013, -2.462], [-4.557, 2.013, -2.462], [-1.519, 2.013, -2.462], [-7.596, 0.123, -1.775], [-4.557, 0.123, -1.775], [-1.519, 0.123, -1.775], [-9.115, 4.341, -1.445], [-6.076, 4.341, -1.445], [-3.038, 4.341, -1.445], [-7.596, 3.348, -1.156], [-4.557, 3.348, -1.156], [-1.519, 3.348, -1.156], [-9.115, 0.476, -0.616], [-6.076, 0.476, -0.616], [-3.038, 0.476, -0.616], [-7.596, 2.88, 0.616], [-4.557, 2.88, 0.616], [-1.519, 2.88, 0.616], [-9.115, 0.008, 1.156], [-6.076, 0.008, 1.156], [-3.038, 0.008, 1.156], [-9.115, 5.143, 1.445], [-6.076, 5.143, 1.445], [-3.038, 5.143, 1.445], [-9.115, 3.233, 1.775], [-6.076, 3.233, 1.775], [-3.038, 3.233, 1.775], [-9.115, 1.343, 2.462], [-6.076, 1.343, 2.462], [-3.038, 1.343, 2.462], [-7.596, 3.399, 3.178], [-4.557, 3.399, 3.178], [-1.519, 3.399, 3.178], [-7.596, 1.509, 3.866], [-4.557, 1.509, 3.866], [-1.519, 1.509, 3.866], [-9.115, 5.727, 4.196], [-6.076, 5.727, 4.196], [-3.038, 5.727, 4.196], [-7.596, 4.734, 4.484], [-4.557, 4.734, 4.484], [-1.519, 4.734, 4.484], [-9.115, 1.86, 5.03], [-6.077, 1.857, 5.038], [-3.036, 1.854, 5.024], [-7.597, 4.272, 6.286], [-4.573, 4.27, 6.27], [-1.51, 4.26, 6.256], [-3.034, 1.354, 6.781], [-9.115, 1.388, 6.796], [-6.081, 1.405, 6.818], [-1.51, 0.385, 7.115], [-4.567, 0.404, 7.135], [-7.595, 0.407, 7.132], [-3.03, 4.605, 7.39], [-9.124, 4.623, 7.422], [-6.085, 4.62, 7.455], [-3.018, 2.718, 8.06], [-9.141, 2.707, 8.138], [-6.097, 2.703, 8.218], [-1.501, 4.79, 8.826], [-4.619, 4.75, 8.85], [-7.598, 4.744, 8.913], [-4.429, 2.828, 9.38], [-7.704, 2.856, 9.528], [-1.476, 2.898, 9.585], [-1.674, 0.976, 9.897], [-4.626, 0.981, 9.918], [-7.648, 0.97, 9.925], [-1.636, 6.144, 10.09], [-7.661, 6.094, 10.205], [-4.662, 6.033, 10.227], [-3.0, 3.411, 10.582], [-9.117, 3.126, 10.817], [-4.534, 5.094, 11.91], [-6.61, 2.561, 12.007], [-0.174, 0.064, 11.958], [-7.616, 5.619, 12.02], [-3.654, 1.537, 12.299], [-8.479, 2.007, 12.738], [-3.162, 3.501, 12.615], [-6.194, 4.355, 13.203], [-1.334, 2.588, 13.246], [-5.435, 1.214, 13.287], [-9.504, 4.919, 13.227], [-2.187, 0.473, 13.272], [-7.391, 0.704, 13.811], [-4.761, 3.113, 13.85], [-8.03, 3.723, 13.803], [-2.37, 5.003, 13.83], [-3.189, 1.497, 14.795], [-9.821, 4.182, 15.115], [-2.913, 3.501, 15.166], [-5.405, 1.305, 15.287], [-2.244, 5.252, 15.868], [-7.316, 1.028, 15.882], [-4.741, 3.089, 15.983], [-3.971, -0.012, 15.862], [-1.398, 2.258, 15.628], [-7.963, 4.129, 15.879], [-4.096, 4.899, 16.636], [-9.222, 0.945, 16.521], [-6.633, 2.806, 16.687], [-3.917, 0.349, 17.903], [-1.373, 2.472, 17.726], [-7.96, 4.501, 17.886], [-9.855, 4.258, 18.544], [-7.325, 6.307, 18.621], [-3.225, 2.14, 18.545], [-4.102, 5.153, 18.643], [-9.118, 1.205, 18.527], [-6.618, 3.205, 18.686], [-2.624, 3.938, 19.272], [-9.24, 6.036, 19.308], [-5.134, 1.951, 19.315], [-4.005, 5.497, 20.642], [0.103, 1.507, 20.573], [-6.556, 3.511, 20.722], [-8.432, 3.211, 21.559], [-5.888, 5.28, 21.479], [-1.806, 1.193, 21.259], [-2.556, 4.188, 21.28], [-9.124, 6.358, 21.346], [-5.097, 2.225, 21.315]]}}, {"contact_face": "(101)", "contact_strains_percent": [-0.3, -3.2], "area_angstrom2": 74.5, "formula": "H41Ga64O107Zr40", "electron_barrier_eV": -0.09, "hole_barrier_eV": 4.28, "interface_energy_J_per_m2": -3.16, "rough_electron_barriers_at_the_semiconductors_upper_and_lower_faces_from_the_field_in_its_middle_eV": [-0.21, 0.03], "k_mesh": [4, 2, 1], "largest_force_eV_per_angstrom": 0.11, "relaxation_settled": true, "thickest_mixed_layer_angstrom": 0.9, "contact_atoms": 81, "contact_atoms_over_3.6_angstrom_from_the_semiconductors": 44, "structure_from_the_learned_potential": {"lattice_angstrom": [[-1.519, 6.128, 0.0], [-12.153, 0.0, 0.0], [-1.43, -0.802, 37.316]], "species": ["H", "H", "H", "H", "H", "H", "H", "H", "H", "H", "H", "H", "Zr", "Zr", "Zr", "Zr", "Zr", "Zr", "Zr", "Zr", "O", "O", "O", "O", "O", "O", "O", "O", "O", "O", "Ga", "Ga", "Ga", "Ga", "O", "O", "O", "O", "Ga", "Ga", "Ga", "Ga", "O", "O", "O", "O", "O", "O", "O", "O", "Ga", "Ga", "Ga", "Ga", "O", "O", "O", "O", "Ga", "Ga", "Ga", "Ga", "O", "O", "O", "O", "O", "O", "O", "O", "Ga", "Ga", "Ga", "Ga", "O", "O", "O", "O", "Ga", "Ga", "Ga", "Ga", "O", "O", "O", "O", "O", "O", "O", "O", "Ga", "Ga", "Ga", "Ga", "O", "O", "O", "O", "Ga", "Ga", "Ga", "Ga", "O", "O", "O", "O", "O", "O", "O", "O", "Ga", "Ga", "Ga", "Ga", "O", "O", "O", "O", "Ga", "Ga", "Ga", "Ga", "O", "O", "O", "O", "O", "O", "O", "O", "Ga", "Ga", "Ga", "Ga", "O", "O", "O", "O", "Ga", "Ga", "Ga", "Ga", "O", "O", "O", "O", "O", "O", "O", "O", "Ga", "Ga", "Ga", "Ga", "O", "O", "O", "O", "Ga", "Ga", "Ga", "Ga", "O", "O", "O", "O", "O", "O", "O", "O", "Ga", "Ga", "Ga", "Ga", "O", "O", "O", "O", "Ga", "Ga", "Ga", "Ga", "O", "O", "O", "O", "O", "O", "O", "O", "H", "Zr", "Zr", "Zr", "Zr", "Zr", "Zr", "Zr", "Zr", "O", "H", "H", "H", "H", "H", "H", "H", "H", "H", "H", "H", "H", "Zr", "Zr", "Zr", "Zr", "Zr", "Zr", "Zr", "Zr", "H", "H", "H", "H", "H", "H", "H", "H", "Zr", "Zr", "Zr", "Zr", "Zr", "Zr", "Zr", "Zr", "H", "H", "H", "H", "H", "H", "H", "H", "Zr", "Zr", "Zr", "Zr", "Zr", "Zr", "Zr", "Zr"], "cartesian_positions_angstrom": [[-5.52, 3.2, -15.356], [-2.3, 2.419, -15.401], [-11.207, 1.678, -15.341], [-11.994, 4.746, -15.293], [-4.784, 0.128, -15.182], [-3.581, 4.019, -14.006], [-9.097, 2.064, -13.919], [-10.031, 5.483, -13.917], [-13.476, 5.938, -13.913], [-6.852, 4.67, -13.908], [-2.79, 0.445, -13.863], [-6.156, 1.243, -13.758], [-2.242, 2.465, -13.414], [-8.727, 4.039, -13.348], [-5.512, 3.162, -13.348], [-11.129, 1.687, -13.309], [-11.927, 4.787, -13.256], [-4.572, 0.096, -12.675], [-7.932, 0.886, -12.635], [-2.991, 5.573, -12.62], [-4.038, 2.059, -12.443], [-0.805, 1.414, -12.456], [-10.546, 3.525, -12.083], [-9.942, 0.398, -12.082], [-7.387, 2.994, -12.046], [-1.522, 4.049, -11.975], [-4.754, 4.471, -11.844], [-7.577, 0.258, -10.682], [-4.619, 0.104, -10.65], [-3.042, 6.054, -10.558], [-4.487, 3.474, -10.209], [-10.594, 3.325, -10.216], [-1.458, 3.362, -10.212], [-7.511, 3.28, -10.138], [-12.11, 2.288, -10.001], [-2.991, 2.4, -9.968], [-9.092, 2.335, -9.926], [-5.945, 2.407, -9.844], [-3.08, 0.458, -9.532], [-6.048, 0.488, -9.492], [-8.971, 0.502, -9.399], [-0.161, 0.484, -9.363], [-10.666, 4.722, -9.003], [-7.632, 4.673, -8.906], [-1.389, 4.712, -8.932], [-4.557, 4.704, -8.799], [-10.621, 0.643, -8.281], [-4.554, 0.624, -8.116], [-7.554, 0.621, -8.078], [-1.551, 0.638, -8.059], [-12.151, 4.811, -7.473], [-6.064, 4.853, -7.421], [-9.081, 4.824, -7.414], [-3.084, 4.859, -7.368], [-12.143, 2.899, -7.233], [-9.115, 2.909, -7.203], [-3.045, 2.954, -7.176], [-6.076, 2.948, -7.135], [-10.63, 1.933, -6.824], [-4.558, 1.959, -6.798], [-7.582, 1.98, -6.758], [-1.532, 2.002, -6.763], [-1.503, 5.176, -6.315], [-10.641, 5.163, -6.335], [-7.589, 5.179, -6.291], [-4.574, 5.232, -6.256], [-10.634, 1.468, -5.076], [-7.604, 1.458, -5.038], [-4.557, 1.484, -5.052], [-1.514, 1.484, -5.041], [-1.519, 4.751, -4.484], [-10.634, 4.751, -4.484], [-7.596, 4.751, -4.484], [-4.557, 4.751, -4.484], [-12.153, 3.757, -4.196], [-9.115, 3.757, -4.196], [-6.076, 3.757, -4.196], [-3.038, 3.757, -4.196], [-12.153, 1.848, -3.866], [-9.115, 1.848, -3.866], [-6.076, 1.848, -3.866], [-3.038, 1.848, -3.866], [-1.519, 6.085, -3.178], [-10.634, 6.085, -3.178], [-7.596, 6.085, -3.178], [-4.557, 6.085, -3.178], [-10.634, 2.013, -2.462], [-7.596, 2.013, -2.462], [-4.557, 2.013, -2.462], [-1.519, 2.013, -2.462], [-10.634, 0.123, -1.775], [-7.596, 0.123, -1.775], [-4.557, 0.123, -1.775], [-1.519, 0.123, -1.775], [-12.153, 4.341, -1.445], [-9.115, 4.341, -1.445], [-6.076, 4.341, -1.445], [-3.038, 4.341, -1.445], [-10.634, 3.348, -1.156], [-7.596, 3.348, -1.156], [-4.557, 3.348, -1.156], [-1.519, 3.348, -1.156], [-12.153, 0.476, -0.616], [-9.115, 0.476, -0.616], [-6.076, 0.476, -0.616], [-3.038, 0.476, -0.616], [-10.634, 2.88, 0.616], [-7.596, 2.88, 0.616], [-4.557, 2.88, 0.616], [-1.519, 2.88, 0.616], [-12.153, 0.008, 1.156], [-9.115, 0.008, 1.156], [-6.076, 0.008, 1.156], [-3.038, 0.008, 1.156], [-12.153, 5.143, 1.445], [-9.115, 5.143, 1.445], [-6.076, 5.143, 1.445], [-3.038, 5.143, 1.445], [-12.153, 3.233, 1.775], [-9.115, 3.233, 1.775], [-6.076, 3.233, 1.775], [-3.038, 3.233, 1.775], [-12.153, 1.343, 2.462], [-9.115, 1.343, 2.462], [-6.076, 1.343, 2.462], [-3.038, 1.343, 2.462], [-10.634, 3.399, 3.178], [-7.596, 3.399, 3.178], [-4.557, 3.399, 3.178], [-1.519, 3.399, 3.178], [-10.634, 1.509, 3.866], [-7.596, 1.509, 3.866], [-4.557, 1.509, 3.866], [-1.519, 1.509, 3.866], [-12.153, 5.727, 4.196], [-9.115, 5.727, 4.196], [-6.076, 5.727, 4.196], [-3.038, 5.727, 4.196], [-10.634, 4.734, 4.484], [-7.596, 4.734, 4.484], [-4.557, 4.734, 4.484], [-1.519, 4.734, 4.484], [-12.16, 1.873, 5.055], [-9.118, 1.862, 5.054], [-6.07, 1.872, 5.066], [-3.033, 1.879, 5.094], [-10.63, 4.258, 6.258], [-7.591, 4.264, 6.265], [-4.547, 4.288, 6.315], [-1.541, 4.292, 6.305], [-12.155, 1.377, 6.782], [-9.108, 1.402, 6.801], [-6.071, 1.407, 6.817], [-3.046, 1.445, 6.856], [-7.59, 0.41, 7.18], [-4.544, 0.427, 7.214], [-10.638, 0.418, 7.192], [-1.531, 0.448, 7.266], [-12.13, 4.635, 7.355], [-9.113, 4.609, 7.379], [-6.096, 4.622, 7.397], [-3.055, 4.638, 7.453], [-9.135, 2.742, 8.107], [-12.138, 2.735, 8.111], [-6.08, 2.751, 8.159], [-3.046, 2.746, 8.314], [-7.588, 4.798, 8.799], [-10.695, 4.793, 8.796], [-1.586, 4.797, 8.886], [-4.54, 4.794, 8.967], [-1.383, 2.934, 9.43], [-7.602, 2.911, 9.497], [-10.639, 2.954, 9.55], [-4.652, 2.967, 9.688], [-7.702, 1.022, 9.928], [-4.68, 1.048, 9.935], [-1.583, 1.127, 10.026], [-10.672, 1.048, 9.987], [-7.712, 6.136, 10.033], [-0.065, 0.074, 10.045], [-3.128, 0.116, 10.064], [-10.709, 6.099, 10.085], [-9.096, 3.321, 10.597], [-12.198, 3.248, 10.77], [-6.19, 3.191, 10.818], [-3.587, 3.241, 11.486], [-10.539, 5.262, 11.743], [-7.927, 5.584, 11.794], [-1.453, 5.66, 11.804], [-3.109, 0.042, 11.929], [-9.614, 1.699, 12.34], [-9.034, 3.714, 12.574], [-12.17, 4.319, 12.789], [-5.518, 2.85, 12.816], [-2.52, 1.983, 12.871], [-11.453, 1.31, 13.03], [-3.154, 5.004, 13.0], [-6.393, 5.918, 13.149], [-8.131, 0.533, 13.118], [-7.498, 2.494, 13.339], [-10.714, 3.139, 13.582], [-1.774, 3.703, 13.639], [-1.146, 0.719, 13.71], [-4.984, 4.542, 13.757], [-10.054, 0.024, 13.751], [-8.326, 5.246, 13.87], [-2.369, 2.056, 14.935], [-12.036, 4.381, 14.95], [-11.316, 1.318, 15.035], [-8.896, 3.666, 14.994], [-5.564, 2.887, 14.978], [-6.38, 5.926, 15.162], [-4.951, 4.644, 15.812], [-4.22, 1.607, 15.758], [-9.912, 0.036, 15.797], [-10.67, 3.109, 15.784], [-0.983, 0.765, 15.782], [-1.696, 3.87, 15.759], [-7.419, 2.393, 15.66], [-8.249, 5.464, 15.815], [-2.837, 0.309, 16.519], [-3.55, 3.372, 16.485], [-9.256, 1.837, 16.471], [-10.076, 4.884, 16.544], [-0.837, 0.832, 17.823], [-1.574, 3.912, 17.799], [-7.285, 2.4, 17.736], [-8.078, 5.455, 17.854], [-6.67, 4.172, 18.52], [-5.916, 1.12, 18.503], [-13.111, 5.693, 18.534], [-12.344, 2.623, 18.528], [-2.688, 0.328, 18.548], [-3.426, 3.425, 18.515], [-9.108, 1.864, 18.519], [-9.906, 4.93, 18.569], [-6.058, 5.953, 19.278], [-5.267, 2.9, 19.221], [-10.952, 1.351, 19.265], [-11.738, 4.405, 19.276], [-2.551, 0.345, 20.585], [-3.283, 3.455, 20.547], [-8.948, 1.883, 20.576], [-9.75, 4.967, 20.608], [-8.349, 3.698, 21.289], [-7.605, 0.586, 21.354], [-2.676, 5.219, 21.292], [-1.85, 2.172, 21.249], [-5.936, 5.914, 21.317], [-5.132, 2.94, 21.251], [-10.78, 1.409, 21.312], [-11.584, 4.465, 21.314]]}, "structure_relaxed_in_r2scan": {"lattice_angstrom": [[-1.519, 6.128, 0.0], [-12.153, 0.0, 0.0], [-1.416, -0.881, 37.258]], "species": ["H", "H", "H", "H", "H", "H", "H", "H", "H", "H", "H", "H", "Zr", "Zr", "Zr", "Zr", "Zr", "Zr", "Zr", "Zr", "O", "O", "O", "O", "O", "O", "O", "O", "O", "O", "Ga", "Ga", "Ga", "Ga", "O", "O", "O", "O", "Ga", "Ga", "Ga", "Ga", "O", "O", "O", "O", "O", "O", "O", "O", "Ga", "Ga", "Ga", "Ga", "O", "O", "O", "O", "Ga", "Ga", "Ga", "Ga", "O", "O", "O", "O", "O", "O", "O", "O", "Ga", "Ga", "Ga", "Ga", "O", "O", "O", "O", "Ga", "Ga", "Ga", "Ga", "O", "O", "O", "O", "O", "O", "O", "O", "Ga", "Ga", "Ga", "Ga", "O", "O", "O", "O", "Ga", "Ga", "Ga", "Ga", "O", "O", "O", "O", "O", "O", "O", "O", "Ga", "Ga", "Ga", "Ga", "O", "O", "O", "O", "Ga", "Ga", "Ga", "Ga", "O", "O", "O", "O", "O", "O", "O", "O", "Ga", "Ga", "Ga", "Ga", "O", "O", "O", "O", "Ga", "Ga", "Ga", "Ga", "O", "O", "O", "O", "O", "O", "O", "O", "Ga", "Ga", "Ga", "Ga", "O", "O", "O", "O", "Ga", "Ga", "Ga", "Ga", "O", "O", "O", "O", "O", "O", "O", "O", "Ga", "Ga", "Ga", "Ga", "O", "O", "O", "O", "Ga", "Ga", "Ga", "Ga", "O", "O", "O", "O", "O", "O", "O", "O", "H", "Zr", "Zr", "Zr", "Zr", "Zr", "Zr", "Zr", "Zr", "O", "H", "H", "H", "H", "H", "H", "H", "H", "H", "H", "H", "H", "Zr", "Zr", "Zr", "Zr", "Zr", "Zr", "Zr", "Zr", "H", "H", "H", "H", "H", "H", "H", "H", "Zr", "Zr", "Zr", "Zr", "Zr", "Zr", "Zr", "Zr", "H", "H", "H", "H", "H", "H", "H", "H", "Zr", "Zr", "Zr", "Zr", "Zr", "Zr", "Zr", "Zr"], "cartesian_positions_angstrom": [[-5.522, 3.226, -15.289], [-2.279, 2.482, -15.338], [-11.182, 1.691, -15.283], [-11.995, 4.786, -15.224], [-4.772, 0.142, -15.135], [-3.583, 3.888, -13.944], [-9.183, 2.125, -13.879], [-10.1, 5.403, -13.831], [-13.422, 5.987, -13.864], [-6.819, 4.632, -13.84], [-2.809, 0.551, -13.832], [-6.063, 1.25, -13.662], [-2.184, 2.457, -13.367], [-8.698, 4.064, -13.305], [-5.46, 3.148, -13.289], [-11.149, 1.686, -13.273], [-11.96, 4.77, -13.208], [-4.529, 0.113, -12.674], [-7.959, 0.895, -12.72], [-3.004, 5.576, -12.708], [-4.003, 2.084, -12.293], [-0.778, 1.393, -12.351], [-10.539, 3.532, -12.053], [-9.941, 0.403, -11.949], [-7.358, 2.983, -12.033], [-1.524, 4.074, -11.92], [-4.735, 4.49, -11.823], [-7.538, 0.234, -10.717], [-4.617, 0.09, -10.626], [-3.065, 6.042, -10.547], [-4.471, 3.45, -10.216], [-10.581, 3.309, -10.194], [-1.461, 3.369, -10.176], [-7.497, 3.288, -10.14], [-12.109, 2.315, -9.925], [-2.978, 2.402, -9.862], [-9.069, 2.349, -9.876], [-5.939, 2.406, -9.807], [-3.083, 0.443, -9.535], [-6.062, 0.479, -9.513], [-8.993, 0.468, -9.524], [-0.174, 0.482, -9.387], [-10.656, 4.708, -8.96], [-7.614, 4.66, -8.862], [-1.434, 4.702, -8.859], [-4.558, 4.678, -8.77], [-10.627, 0.628, -8.255], [-4.555, 0.612, -8.092], [-7.579, 0.61, -8.099], [-1.542, 0.632, -8.037], [-12.15, 4.837, -7.467], [-6.068, 4.844, -7.429], [-9.089, 4.836, -7.429], [-3.076, 4.853, -7.385], [-12.142, 2.925, -7.147], [-9.121, 2.926, -7.129], [-3.046, 2.956, -7.082], [-6.086, 2.942, -7.067], [-10.632, 1.921, -6.837], [-4.563, 1.95, -6.802], [-7.596, 1.95, -6.786], [-1.525, 1.991, -6.766], [-1.507, 5.194, -6.28], [-10.638, 5.185, -6.302], [-7.594, 5.194, -6.269], [-4.572, 5.228, -6.24], [-10.634, 1.489, -5.048], [-7.602, 1.479, -5.02], [-4.558, 1.494, -5.023], [-1.516, 1.495, -5.013], [-1.519, 4.751, -4.484], [-10.634, 4.751, -4.484], [-7.596, 4.751, -4.484], [-4.557, 4.751, -4.484], [-12.153, 3.757, -4.196], [-9.115, 3.757, -4.196], [-6.076, 3.757, -4.196], [-3.038, 3.757, -4.196], [-12.153, 1.848, -3.866], [-9.115, 1.848, -3.866], [-6.076, 1.848, -3.866], [-3.038, 1.848, -3.866], [-1.519, 6.085, -3.178], [-10.634, 6.085, -3.178], [-7.596, 6.085, -3.178], [-4.557, 6.085, -3.178], [-10.634, 2.013, -2.462], [-7.596, 2.013, -2.462], [-4.557, 2.013, -2.462], [-1.519, 2.013, -2.462], [-10.634, 0.123, -1.775], [-7.596, 0.123, -1.775], [-4.557, 0.123, -1.775], [-1.519, 0.123, -1.775], [-12.153, 4.341, -1.445], [-9.115, 4.341, -1.445], [-6.076, 4.341, -1.445], [-3.038, 4.341, -1.445], [-10.634, 3.348, -1.156], [-7.596, 3.348, -1.156], [-4.557, 3.348, -1.156], [-1.519, 3.348, -1.156], [-12.153, 0.476, -0.616], [-9.115, 0.476, -0.616], [-6.076, 0.476, -0.616], [-3.038, 0.476, -0.616], [-10.634, 2.88, 0.616], [-7.596, 2.88, 0.616], [-4.557, 2.88, 0.616], [-1.519, 2.88, 0.616], [-12.153, 0.008, 1.156], [-9.115, 0.008, 1.156], [-6.076, 0.008, 1.156], [-3.038, 0.008, 1.156], [-12.153, 5.143, 1.445], [-9.115, 5.143, 1.445], [-6.076, 5.143, 1.445], [-3.038, 5.143, 1.445], [-12.153, 3.233, 1.775], [-9.115, 3.233, 1.775], [-6.076, 3.233, 1.775], [-3.038, 3.233, 1.775], [-12.153, 1.343, 2.462], [-9.115, 1.343, 2.462], [-6.076, 1.343, 2.462], [-3.038, 1.343, 2.462], [-10.634, 3.399, 3.178], [-7.596, 3.399, 3.178], [-4.557, 3.399, 3.178], [-1.519, 3.399, 3.178], [-10.634, 1.509, 3.866], [-7.596, 1.509, 3.866], [-4.557, 1.509, 3.866], [-1.519, 1.509, 3.866], [-12.153, 5.727, 4.196], [-9.115, 5.727, 4.196], [-6.076, 5.727, 4.196], [-3.038, 5.727, 4.196], [-10.634, 4.734, 4.484], [-7.596, 4.734, 4.484], [-4.557, 4.734, 4.484], [-1.519, 4.734, 4.484], [-12.157, 1.862, 5.026], [-9.117, 1.86, 5.027], [-6.072, 1.866, 5.037], [-3.035, 1.868, 5.056], [-10.63, 4.263, 6.241], [-7.596, 4.271, 6.249], [-4.552, 4.294, 6.296], [-1.538, 4.293, 6.28], [-12.156, 1.394, 6.786], [-9.109, 1.427, 6.807], [-6.072, 1.434, 6.822], [-3.046, 1.466, 6.854], [-7.591, 0.422, 7.108], [-4.547, 0.435, 7.147], [-10.632, 0.424, 7.126], [-1.534, 0.446, 7.196], [-12.13, 4.64, 7.361], [-9.116, 4.626, 7.391], [-6.1, 4.632, 7.406], [-3.054, 4.641, 7.453], [-9.131, 2.767, 8.094], [-12.14, 2.751, 8.082], [-6.096, 2.78, 8.135], [-3.037, 2.772, 8.282], [-7.597, 4.838, 8.784], [-10.679, 4.808, 8.773], [-1.564, 4.824, 8.847], [-4.547, 4.818, 8.95], [-1.366, 2.948, 9.422], [-7.616, 2.943, 9.511], [-10.624, 2.977, 9.597], [-4.647, 3.006, 9.725], [-7.715, 1.044, 9.852], [-4.674, 1.087, 9.875], [-1.576, 1.133, 9.98], [-10.664, 1.057, 9.937], [-7.713, 6.185, 10.034], [-0.057, 0.086, 10.048], [-3.129, 0.15, 10.061], [-10.702, 6.11, 10.08], [-9.084, 3.345, 10.621], [-12.188, 3.246, 10.745], [-6.208, 3.217, 10.789], [-3.681, 3.267, 11.572], [-10.583, 5.262, 11.732], [-7.952, 5.713, 11.792], [-1.452, 5.689, 11.812], [-3.135, 0.084, 11.913], [-9.669, 1.759, 12.334], [-9.06, 3.697, 12.653], [-12.197, 4.303, 12.806], [-5.554, 2.932, 12.816], [-2.541, 1.995, 12.944], [-11.482, 1.348, 13.038], [-3.158, 5.038, 13.015], [-6.408, 5.874, 13.14], [-8.27, 0.504, 13.154], [-7.493, 2.383, 13.256], [-10.764, 3.14, 13.653], [-1.808, 3.74, 13.662], [-1.152, 0.727, 13.743], [-4.957, 4.593, 13.8], [-10.12, -0.033, 13.79], [-8.375, 5.3, 13.855], [-2.385, 2.037, 14.974], [-12.056, 4.343, 14.984], [-11.347, 1.277, 15.05], [-8.878, 3.622, 14.961], [-5.554, 2.844, 14.942], [-6.368, 5.875, 15.139], [-4.972, 4.598, 15.863], [-4.251, 1.546, 15.831], [-9.938, -0.009, 15.862], [-10.685, 3.051, 15.778], [-0.993, 0.709, 15.82], [-1.703, 3.842, 15.777], [-7.409, 2.324, 15.587], [-8.237, 5.414, 15.797], [-2.833, 0.274, 16.555], [-3.541, 3.328, 16.508], [-9.223, 1.81, 16.473], [-10.046, 4.844, 16.553], [-0.834, 0.795, 17.846], [-1.573, 3.877, 17.81], [-7.272, 2.36, 17.705], [-8.061, 5.42, 17.832], [-6.663, 4.137, 18.526], [-5.889, 1.092, 18.487], [-13.091, 5.661, 18.583], [-12.333, 2.594, 18.534], [-2.666, 0.282, 18.591], [-3.407, 3.377, 18.54], [-9.062, 1.841, 18.511], [-9.863, 4.903, 18.588], [-6.036, 5.932, 19.3], [-5.25, 2.864, 19.246], [-10.907, 1.338, 19.283], [-11.695, 4.373, 19.316], [-2.54, 0.318, 20.602], [-3.266, 3.366, 20.57], [-8.922, 1.832, 20.549], [-9.735, 4.905, 20.61], [-8.304, 3.64, 21.26], [-7.582, 0.527, 21.365], [-2.674, 5.157, 21.273], [-1.81, 2.115, 21.255], [-5.904, 5.868, 21.343], [-5.118, 2.91, 21.282], [-10.729, 1.353, 21.322], [-11.543, 4.428, 21.362]]}}, {"contact_face": "(101)", "contact_strains_percent": [3.7, -6.9], "area_angstrom2": 55.9, "formula": "H25Ga48O81Zr30", "electron_barrier_eV": -0.04, "hole_barrier_eV": 4.23, "interface_energy_J_per_m2": -3.51, "rough_electron_barriers_at_the_semiconductors_upper_and_lower_faces_from_the_field_in_its_middle_eV": [-0.13, 0.04], "k_mesh": [4, 4, 1], "largest_force_eV_per_angstrom": 0.096, "relaxation_settled": true, "thickest_mixed_layer_angstrom": 0.6, "contact_atoms": 55, "contact_atoms_over_3.6_angstrom_from_the_semiconductors": 28, "structure_from_the_learned_potential": {"lattice_angstrom": [[-1.519, 6.128, 0.0], [-9.115, 0.0, 0.0], [-0.578, -1.691, 36.918]], "species": ["H", "H", "H", "H", "H", "H", "H", "H", "O", "Zr", "Zr", "Zr", "Zr", "Zr", "Zr", "O", "O", "O", "O", "O", "O", "O", "O", "Ga", "Ga", "Ga", "O", "O", "Ga", "Ga", "Ga", "O", "O", "O", "O", "O", "O", "Ga", "Ga", "Ga", "O", "O", "O", "Ga", "Ga", "Ga", "O", "O", "O", "O", "O", "O", "Ga", "Ga", "Ga", "O", "O", "O", "Ga", "Ga", "Ga", "O", "O", "O", "O", "O", "O", "Ga", "Ga", "Ga", "O", "O", "O", "Ga", "Ga", "Ga", "O", "O", "O", "O", "O", "O", "Ga", "Ga", "Ga", "O", "O", "O", "Ga", "Ga", "Ga", "O", "O", "O", "O", "O", "O", "Ga", "Ga", "Ga", "O", "O", "O", "Ga", "Ga", "Ga", "O", "O", "O", "O", "O", "O", "Ga", "Ga", "Ga", "O", "O", "O", "Ga", "Ga", "Ga", "O", "O", "O", "O", "O", "O", "Ga", "Ga", "Ga", "O", "O", "Ga", "Ga", "Ga", "O", "O", "O", "O", "O", "O", "O", "Zr", "Zr", "Zr", "Zr", "Zr", "Zr", "O", "H", "H", "H", "H", "H", "Zr", "Zr", "Zr", "Zr", "Zr", "Zr", "H", "H", "H", "H", "H", "H", "Zr", "Zr", "Zr", "Zr", "Zr", "Zr", "H", "H", "H", "H", "H", "H", "Zr", "Zr", "Zr", "Zr", "Zr", "Zr"], "cartesian_positions_angstrom": [[-8.721, 2.457, -15.007], [-2.093, 0.443, -14.95], [-6.155, 4.508, -14.94], [-9.455, 5.55, -14.865], [-5.002, 2.952, -13.773], [-1.516, 1.962, -13.768], [-3.866, 0.006, -13.652], [-2.123, 5.339, -13.612], [-7.225, 1.297, -13.283], [-2.909, 3.416, -13.264], [-8.886, 2.47, -12.997], [-6.172, 4.46, -12.871], [-9.364, 5.455, -12.677], [-5.231, 1.175, -12.697], [-2.045, 0.29, -12.615], [-3.354, 1.808, -12.178], [-1.316, 3.715, -11.858], [-4.26, 4.353, -11.868], [-7.834, 3.897, -11.789], [-4.679, -0.027, -10.876], [-7.622, 0.062, -10.74], [-1.539, 0.22, -10.649], [-5.942, 2.348, -10.374], [-4.438, 3.461, -10.192], [-1.454, 3.273, -10.038], [-7.509, 3.294, -10.045], [-9.028, 2.28, -9.949], [-3.029, 2.395, -9.736], [-6.085, 0.344, -9.592], [-3.094, 0.461, -9.525], [-9.109, 0.404, -9.503], [-4.584, 4.717, -8.864], [-1.501, 4.671, -8.839], [-7.575, 4.64, -8.823], [-4.59, 0.629, -8.204], [-7.553, 0.615, -8.175], [-1.51, 0.61, -8.103], [-6.076, 4.848, -7.413], [-3.038, 4.868, -7.39], [-9.11, 4.843, -7.392], [-6.082, 2.908, -7.288], [-9.112, 2.92, -7.189], [-3.039, 2.956, -7.106], [-4.561, 1.952, -6.828], [-7.59, 1.934, -6.815], [-1.522, 1.948, -6.786], [-1.505, 5.219, -6.276], [-7.587, 5.201, -6.282], [-4.576, 5.209, -6.283], [-7.591, 1.489, -5.062], [-4.567, 1.488, -5.071], [-1.518, 1.473, -5.04], [-1.519, 4.751, -4.484], [-7.596, 4.751, -4.484], [-4.557, 4.751, -4.484], [-9.115, 3.757, -4.196], [-6.076, 3.757, -4.196], [-3.038, 3.757, -4.196], [-9.115, 1.848, -3.866], [-6.076, 1.848, -3.866], [-3.038, 1.848, -3.866], [-1.519, 6.085, -3.178], [-7.596, 6.085, -3.178], [-4.557, 6.085, -3.178], [-7.596, 2.013, -2.462], [-4.557, 2.013, -2.462], [-1.519, 2.013, -2.462], [-7.596, 0.123, -1.775], [-4.557, 0.123, -1.775], [-1.519, 0.123, -1.775], [-9.115, 4.341, -1.445], [-6.076, 4.341, -1.445], [-3.038, 4.341, -1.445], [-7.596, 3.348, -1.156], [-4.557, 3.348, -1.156], [-1.519, 3.348, -1.156], [-9.115, 0.476, -0.616], [-6.076, 0.476, -0.616], [-3.038, 0.476, -0.616], [-7.596, 2.88, 0.616], [-4.557, 2.88, 0.616], [-1.519, 2.88, 0.616], [-9.115, 0.008, 1.156], [-6.076, 0.008, 1.156], [-3.038, 0.008, 1.156], [-9.115, 5.143, 1.445], [-6.076, 5.143, 1.445], [-3.038, 5.143, 1.445], [-9.115, 3.233, 1.775], [-6.076, 3.233, 1.775], [-3.038, 3.233, 1.775], [-9.115, 1.343, 2.462], [-6.076, 1.343, 2.462], [-3.038, 1.343, 2.462], [-7.596, 3.399, 3.178], [-4.557, 3.399, 3.178], [-1.519, 3.399, 3.178], [-7.596, 1.509, 3.866], [-4.557, 1.509, 3.866], [-1.519, 1.509, 3.866], [-9.115, 5.727, 4.196], [-6.076, 5.727, 4.196], [-3.038, 5.727, 4.196], [-7.596, 4.734, 4.484], [-4.557, 4.734, 4.484], [-1.519, 4.734, 4.484], [-9.114, 1.873, 5.057], [-6.074, 1.864, 5.072], [-3.041, 1.872, 5.063], [-7.587, 4.285, 6.285], [-4.565, 4.277, 6.281], [-1.523, 4.27, 6.279], [-9.112, 1.411, 6.806], [-3.039, 1.423, 6.815], [-6.072, 1.405, 6.826], [-1.522, 0.43, 7.195], [-7.595, 0.423, 7.205], [-4.549, 0.441, 7.256], [-3.044, 4.634, 7.388], [-9.113, 4.622, 7.396], [-6.076, 4.633, 7.41], [-9.109, 2.745, 8.137], [-3.063, 2.753, 8.164], [-6.065, 2.729, 8.187], [-1.518, 4.833, 8.829], [-4.589, 4.819, 8.839], [-7.567, 4.78, 8.855], [-1.529, 2.99, 9.534], [-7.561, 2.907, 9.54], [-4.551, 2.966, 9.574], [-1.571, 1.102, 9.928], [-7.587, 1.002, 9.993], [-0.051, 0.083, 10.033], [-3.072, 0.059, 10.039], [-7.628, 6.064, 10.143], [-4.619, 1.038, 10.2], [-9.102, 3.216, 10.698], [-3.027, 3.373, 10.735], [-6.053, 3.202, 10.844], [-4.355, 5.703, 11.828], [-1.715, 5.843, 11.861], [-7.788, 5.32, 11.874], [-8.602, 3.372, 12.673], [-2.79, 4.136, 12.69], [-5.471, 2.39, 12.72], [-1.7, 1.032, 12.952], [-5.97, 5.312, 13.074], [-7.68, 0.243, 13.163], [-3.445, 2.123, 13.194], [-6.818, 3.565, 13.597], [-9.065, 1.665, 13.694], [-2.726, 4.057, 14.774], [-5.332, 2.006, 14.838], [-9.285, 6.181, 15.107], [-3.381, 2.213, 15.444], [-9.966, 4.322, 15.583], [-6.699, 3.272, 15.628], [-4.066, 5.333, 15.63], [-9.224, 1.296, 15.722], [-5.851, 0.243, 15.732], [-3.938, 0.514, 16.353], [-8.08, 4.569, 16.389], [-1.558, 2.57, 16.341], [-4.056, 5.21, 17.696], [-6.644, 3.16, 17.688], [-9.159, 1.136, 17.756], [-7.272, 1.39, 18.476], [-2.178, 5.482, 18.466], [-4.741, 3.436, 18.388], [-3.949, 0.371, 18.384], [-8.032, 4.454, 18.445], [-1.462, 2.425, 18.388], [-5.359, 1.653, 19.097], [-9.42, 5.744, 19.266], [-2.862, 3.7, 19.144], [-3.948, 0.237, 20.417], [-7.973, 4.345, 20.506], [-1.402, 2.3, 20.436], [-8.641, 2.575, 21.234], [-2.065, 0.502, 21.112], [-6.057, 4.606, 21.175], [-5.368, 1.525, 21.138], [-9.299, 5.646, 21.359], [-2.818, 3.604, 21.191]]}, "structure_relaxed_in_r2scan": {"lattice_angstrom": [[-1.519, 6.128, 0.0], [-9.115, 0.0, 0.0], [-0.903, -2.01, 36.866]], "species": ["H", "H", "H", "H", "H", "H", "H", "H", "O", "Zr", "Zr", "Zr", "Zr", "Zr", "Zr", "O", "O", "O", "O", "O", "O", "O", "O", "Ga", "Ga", "Ga", "O", "O", "Ga", "Ga", "Ga", "O", "O", "O", "O", "O", "O", "Ga", "Ga", "Ga", "O", "O", "O", "Ga", "Ga", "Ga", "O", "O", "O", "O", "O", "O", "Ga", "Ga", "Ga", "O", "O", "O", "Ga", "Ga", "Ga", "O", "O", "O", "O", "O", "O", "Ga", "Ga", "Ga", "O", "O", "O", "Ga", "Ga", "Ga", "O", "O", "O", "O", "O", "O", "Ga", "Ga", "Ga", "O", "O", "O", "Ga", "Ga", "Ga", "O", "O", "O", "O", "O", "O", "Ga", "Ga", "Ga", "O", "O", "O", "Ga", "Ga", "Ga", "O", "O", "O", "O", "O", "O", "Ga", "Ga", "Ga", "O", "O", "O", "Ga", "Ga", "Ga", "O", "O", "O", "O", "O", "O", "Ga", "Ga", "Ga", "O", "O", "Ga", "Ga", "Ga", "O", "O", "O", "O", "O", "O", "O", "Zr", "Zr", "Zr", "Zr", "Zr", "Zr", "O", "H", "H", "H", "H", "H", "Zr", "Zr", "Zr", "Zr", "Zr", "Zr", "H", "H", "H", "H", "H", "H", "Zr", "Zr", "Zr", "Zr", "Zr", "Zr", "H", "H", "H", "H", "H", "H", "Zr", "Zr", "Zr", "Zr", "Zr", "Zr"], "cartesian_positions_angstrom": [[-8.706, 2.55, -14.966], [-2.047, 0.466, -14.962], [-6.084, 4.554, -15.028], [-9.398, 5.612, -14.868], [-4.896, 2.91, -13.817], [-1.528, 1.986, -13.737], [-3.911, -0.012, -13.706], [-2.15, 5.21, -13.638], [-7.188, 1.319, -13.22], [-2.928, 3.342, -13.276], [-8.9, 2.469, -12.972], [-6.185, 4.381, -12.996], [-9.409, 5.464, -12.767], [-5.21, 1.105, -12.668], [-2.084, 0.244, -12.695], [-3.349, 1.738, -12.116], [-1.323, 3.734, -11.85], [-4.302, 4.308, -11.857], [-7.78, 3.894, -11.788], [-4.684, 0.012, -10.739], [-7.635, 0.041, -10.718], [-1.558, 0.206, -10.667], [-5.963, 2.363, -10.237], [-4.451, 3.467, -10.176], [-1.47, 3.288, -10.053], [-7.526, 3.336, -10.045], [-9.041, 2.3, -9.931], [-3.032, 2.417, -9.678], [-6.124, 0.377, -9.571], [-3.131, 0.468, -9.578], [-9.131, 0.403, -9.561], [-4.578, 4.722, -8.818], [-1.511, 4.673, -8.811], [-7.595, 4.646, -8.768], [-4.585, 0.632, -8.132], [-7.56, 0.626, -8.143], [-1.501, 0.617, -8.09], [-6.075, 4.88, -7.409], [-3.043, 4.886, -7.412], [-9.116, 4.86, -7.4], [-6.081, 2.938, -7.186], [-9.117, 2.937, -7.118], [-3.035, 2.976, -7.039], [-4.554, 1.966, -6.821], [-7.594, 1.947, -6.815], [-1.526, 1.947, -6.798], [-1.508, 5.233, -6.254], [-7.595, 5.218, -6.251], [-4.568, 5.228, -6.252], [-7.593, 1.506, -5.034], [-4.564, 1.506, -5.036], [-1.517, 1.49, -5.019], [-1.519, 4.751, -4.484], [-7.596, 4.751, -4.484], [-4.557, 4.751, -4.484], [-9.115, 3.757, -4.196], [-6.076, 3.757, -4.196], [-3.038, 3.757, -4.196], [-9.115, 1.848, -3.866], [-6.076, 1.848, -3.866], [-3.038, 1.848, -3.866], [-1.519, 6.085, -3.178], [-7.596, 6.085, -3.178], [-4.557, 6.085, -3.178], [-7.596, 2.013, -2.462], [-4.557, 2.013, -2.462], [-1.519, 2.013, -2.462], [-7.596, 0.123, -1.775], [-4.557, 0.123, -1.775], [-1.519, 0.123, -1.775], [-9.115, 4.341, -1.445], [-6.076, 4.341, -1.445], [-3.038, 4.341, -1.445], [-7.596, 3.348, -1.156], [-4.557, 3.348, -1.156], [-1.519, 3.348, -1.156], [-9.115, 0.476, -0.616], [-6.076, 0.476, -0.616], [-3.038, 0.476, -0.616], [-7.596, 2.88, 0.616], [-4.557, 2.88, 0.616], [-1.519, 2.88, 0.616], [-9.115, 0.008, 1.156], [-6.076, 0.008, 1.156], [-3.038, 0.008, 1.156], [-9.115, 5.143, 1.445], [-6.076, 5.143, 1.445], [-3.038, 5.143, 1.445], [-9.115, 3.233, 1.775], [-6.076, 3.233, 1.775], [-3.038, 3.233, 1.775], [-9.115, 1.343, 2.462], [-6.076, 1.343, 2.462], [-3.038, 1.343, 2.462], [-7.596, 3.399, 3.178], [-4.557, 3.399, 3.178], [-1.519, 3.399, 3.178], [-7.596, 1.509, 3.866], [-4.557, 1.509, 3.866], [-1.519, 1.509, 3.866], [-9.115, 5.727, 4.196], [-6.076, 5.727, 4.196], [-3.038, 5.727, 4.196], [-7.596, 4.734, 4.484], [-4.557, 4.734, 4.484], [-1.519, 4.734, 4.484], [-9.112, 1.855, 5.031], [-6.076, 1.85, 5.037], [-3.037, 1.856, 5.031], [-7.59, 4.267, 6.256], [-4.56, 4.254, 6.248], [-1.513, 4.259, 6.254], [-9.11, 1.409, 6.813], [-3.034, 1.41, 6.812], [-6.07, 1.401, 6.82], [-1.515, 0.406, 7.112], [-7.592, 0.409, 7.141], [-4.549, 0.41, 7.136], [-3.037, 4.608, 7.393], [-9.104, 4.606, 7.412], [-6.072, 4.605, 7.411], [-9.101, 2.738, 8.123], [-3.046, 2.745, 8.118], [-6.071, 2.725, 8.139], [-1.5, 4.824, 8.801], [-4.562, 4.806, 8.782], [-7.565, 4.781, 8.816], [-1.49, 2.979, 9.587], [-7.544, 2.91, 9.581], [-4.508, 2.949, 9.57], [-1.549, 1.081, 9.876], [-7.583, 0.998, 9.998], [-0.039, 0.056, 10.046], [-3.045, 0.023, 10.037], [-7.594, 6.082, 10.121], [-4.581, 1.02, 9.996], [-9.074, 3.236, 10.718], [-2.996, 3.362, 10.702], [-6.018, 3.187, 10.767], [-4.416, 5.65, 11.782], [-1.719, 5.819, 11.847], [-7.739, 5.386, 11.832], [-8.577, 3.534, 12.758], [-2.782, 4.114, 12.751], [-5.507, 2.634, 12.754], [-1.698, 1.002, 12.944], [-5.998, 5.759, 13.221], [-7.636, 0.444, 13.043], [-3.564, 1.992, 13.141], [-6.781, 3.89, 13.66], [-9.077, 1.707, 13.631], [-2.814, 3.997, 14.792], [-5.435, 2.112, 14.836], [-9.377, 6.208, 14.997], [-3.48, 2.17, 15.425], [-10.076, 4.366, 15.597], [-6.75, 3.401, 15.664], [-4.147, 5.344, 15.583], [-9.259, 1.359, 15.697], [-5.998, 0.339, 15.765], [-4.048, 0.478, 16.348], [-8.197, 4.64, 16.397], [-1.634, 2.579, 16.316], [-4.2, 5.115, 17.642], [-6.818, 3.091, 17.686], [-9.341, 1.035, 17.707], [-7.461, 1.312, 18.475], [-2.324, 5.368, 18.451], [-4.889, 3.341, 18.355], [-4.108, 0.263, 18.342], [-8.243, 4.359, 18.442], [-1.663, 2.304, 18.356], [-5.524, 1.541, 19.049], [-9.584, 5.654, 19.252], [-3.022, 3.585, 19.134], [-4.199, -0.009, 20.342], [-8.277, 4.14, 20.497], [-1.675, 2.042, 20.391], [-8.883, 2.306, 21.164], [-2.321, 0.197, 21.04], [-6.33, 4.349, 21.11], [-5.613, 1.246, 21.061], [-9.601, 5.447, 21.367], [-3.088, 3.307, 21.164]]}}], "notes_on_the_results": {"notes": ["in cells 1, 2 and 3 one or more of the contact's atoms have at least four O neighbours, as in their oxide, which the mixed layer's thickness can miss; the barrier is that of this reacted interface", "in cells 1, 2 and 3 the two interfaces together hold much more O than the semiconductor's formula gives, as the search could add and remove atoms; a real contact with less O to draw on could have another barrier", "at electron barriers under 0.31 eV the Fermi level is inside r²SCAN's own conduction band, whose electrons may hold the barrier up", "a negative interface energy may mean that the two crystals gain by reacting, or may come from where a free chemical potential was put in its range. The barrier is that of the arrangements found, and another search could give a different one", "the search could add or remove atoms at the chemical potentials given, as if from a reservoir, and the interface energy includes what that gained; had the two crystals been their only source, with pure elements left over, the same cells would give −1.09 J/m², or less if those elements reacted in turn", "the valence edge is the highest level on the k-mesh, without spin–orbit coupling, so the gap and the hole barrier may be a little over this method's converged values"]}, "run_times": ["structure search with the learned potential PET-MAD, 4 runs (184 to 258 atoms): 1,244 to 1,914 s each on 16 vCPUs (AMD EPYC).", "r²SCAN relaxation, 3 runs (184 to 252 atoms): 267 to 375 s each on 16 vCPUs (AMD EPYC, Intel Xeon).", "r²SCAN single point (188 atoms): 4,184 s on 16 vCPUs (Intel Xeon).", "r²SCAN single point, 2 runs (184 to 252 atoms): 138 to 139 s each on 16 vCPUs (AMD EPYC)."]}